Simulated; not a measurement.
{"formula": "Sr3SbN", "space_group": "Pm-3m", "property": "large polarons", "method": {"name": "r²SCAN+rVV10, by Fröhlich's model and Feynman's solution of it, from the band masses, the Born charges and the vibrations at Γ, with the response to a field in r²SCAN", "program": "dft", "known_error": "In our tests on six simple semiconductors and halides, the electrons' coupling lay within 20% of the value that follows from measurements in five (listed by Devreese, arXiv:cond-mat/0004497) and was half of it in CuCl (whose measured phonon we took from memory), and holes, edges of d or f bands and compounds of Pb, Bi or Po weren't tested."}, "notes": ["Spin–orbit coupling is left out. Where the edge is made of the p, d or f levels of Sb, it can change a mass severalfold, and the other values change with the mass.", "Masses are in electron masses, at the polar phonons' energy from each band edge, and α is the Fröhlich coupling. The model leaves out short-range forces, which can trap a carrier whatever its α.", "The remaining notes are on the crystal's structure and ground state.", "Without spin–orbit coupling, a narrow gap in r²SCAN+rVV10 of a compound of Sb, Te, Hg or Tl can be too wide as well as too narrow."], "caution": "Some of these results are doubtful; see the notes after them.", "values": {"electron_frohlich_coupling": 0.922, "electron_polaron_binding_meV": 31, "electron_polaron_mass_m_e": 0.32, "hole_frohlich_coupling": 1.05, "hole_polaron_binding_meV": 35, "hole_polaron_mass_m_e": 0.47, "mean_longitudinal_polar_phonon_meV": 33}, "structure": {"cell": {"a": 5.163}, "sites": [["Sr", "3c", 0, 0.5, 0.5], ["Sb", "1a", 0, 0, 0], ["N", "1b", 0.5, 0.5, 0.5]], "relaxed_in": "r²SCAN+rVV10", "starting_structure": "a calculated one from the Materials Project"}, "ground_state": {"method": "r²SCAN+rVV10", "program": "dft", "energy_above_hull_meV_per_atom": 0, "magnetic_order": "none"}, "notes_on_the_results": {"notes": ["ε∞ is 8.22 and ε₀ is 27.4, and 1/ε∞ − 1/ε₀, as a mean over directions, is 0.0850. The longitudinal polar modes that screen most lie between 13 and 45 meV. One mean stands for them only roughly.", "Electrons, at Γ: the conductivity mass is 0.27, and α uses ⟨√m⟩² = 0.27, over 2 bands. Summed over the polar modes, α is 0.92, and with a mean phonon of 33 meV the length √(ħ/2mω) is 20.7 Å. The polaron is bound by 31.0 meV, and its mass is 0.32. By direction and band, the masses run from about 0.14 to 0.63 or more, so one mass stands for them only roughly.", "Holes, at Γ: the conductivity mass is 0.39, and α uses ⟨√m⟩² = 0.35, over 3 bands. Summed over the polar modes, α is 1.05, and with a mean phonon of 33 meV the length √(ħ/2mω) is 18.2 Å. The polaron is bound by 35.3 meV, and its mass is 0.47. By direction and band, the masses run from about 0.16 to 0.51 or more, so one mass stands for them only roughly.", "With so narrow a calculated gap, ε∞ and a light band's mass can be far off, and the polarons' values with them.", "The remaining notes are on the crystal's structure and ground state.", "Learned potentials relaxed some other structures of this formula and put them higher, and DFT didn't calculate them, so one may still be lower."]}, "run_times": {"this_property": ["r²SCAN+rVV10 finite-difference Γ-point phonons with their ground state (5 atoms, 7×7×7 k-mesh): 36 s on 16 vCPUs (AMD EPYC).", "r²SCAN DFPT permittivity and Born charges with their ground state (5 atoms, 7×7×7 k-mesh, 12×12×12 k-mesh for the field's response in a reduced basis): 60 s on 4 vCPUs (AMD EPYC).", "r²SCAN+rVV10 single point with band energies (5 atoms, 256 k-points, bands at 49 k-points): 5 s on 4 vCPUs (AMD EPYC).", "Together these used 14 vCPU-minutes."]}}